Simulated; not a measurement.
{"property": "core-level binding energies and their shifts (XPS)", "surface": "bare Rh(111)", "species": "PCl3 (phosphorus trichloride), after a reaction on the surface. It is split into P (bonded to the surface's Rh) and 3 × Cl (bonded to the surface's Rh). Within the adsorbate 3 P–Cl bonds opened.", "structure_from": "r²SCAN+rVV10 in our DFT code relaxed it, after a search with a learned potential. That search was for the whole adsorbate and met this product on the way, so other products may lie lower, and the barrier to it wasn't calculated. In that functional it lies at -6.15 eV from the clean slab and the free adsorbate.", "series": ["Core levels of the products of the adsorption of the compounds MCl3 on bare Rh(111), changing the central atom M", "Core levels of the products of the adsorption of PCl3 on the close-packed faces of bare metals, changing the metal"], "slab": "The slab was cut from the bulk crystal, with 4 atomic layers. The lowest 2 are held at the bulk's places. Here its cell has 64 Rh, P and 3 Cl in all, on 0.99 nm², which makes 1.01 of the added species per nm².", "definition": "A binding energy is the energy that takes one electron out of that atom's core shell, with the other electrons relaxed and the nuclei held, as in the main line of an X-ray photoelectron spectrum (XPS). It counts from the Fermi level. For a shift from a gas, the clean face's work function is added. A shift is this line less the other, so that a positive one is a higher binding energy. Its initial-state part is the change in the depth of the shell's Kohn–Sham level without a hole, and its final-state part is the rest, which is negative where the hole is better screened. Satellites, multiplets and vibrations are left out.", "method": "Plane-wave PAW DFT in VASP 6.6.1, in r²SCAN, RPBE and PBEsol, all on that one structure, with a cutoff of 450 eV, real-space projectors, Gaussian smearing of 0.15 eV, a Γ-centred 3×3 mesh, and the Coulomb kernel cut off across the vacuum. The PAW files are Rh, P_GW and Cl_GW. Each energy is the difference of two self-consistent total energies, with and without the hole (ΔSCF). The hole is spherical and has no spin, and the rest of the core is frozen. The runs have no spin. The electron goes to the Fermi level. Our own classical correction, for a charge and its mirror image with the calculated dipole, takes out the repulsion of the hole's periodic images. Charges are Bader's, from critic2, and count the hole's own. They're only a rough guide to a shift, since a hole makes its atom's basin swell, and the border between two atoms of one element moves easily. So a species' gain of Bader electrons overstates what the hole draws from the slab, most of all where its atom is bonded to the surface. A bond here is a distance within about 0.4 Å of the sum of two covalent radii.", "scale": "The calculation gives only differences, so each functional is made to match one measured line of each element, which no shift depends on: P 2p3/2 at 137.04 eV in PH3 gas (our estimate from the 136.87 eV of Perry et al., 1974, on a later calibration); Cl 2p3/2 at 207.39 eV in HCl gas (as given by Beach, 1985); Rh 3d5/2 at 307.2 eV from the Fermi level in rhodium (as given by the X-Ray Data Booklet).", "known_errors": "Our lab check was on faces of metals, clean and with atoms or small molecules. r²SCAN missed 19 measured shifts of the substrate's own top atoms by 0.07 eV on average, or 20% of their mean size (RPBE by 0.06 eV and PBEsol by 0.06 eV), and by 0.1 at most, and had the right sign in 15 of the 15 of 0.2 eV or more. It missed 34 binding energies by 0.20 eV on average, or 0.05% (RPBE by 0.26 eV and PBEsol by 0.27 eV), and by 0.7 at most. In a change of those from one species or surface to another it missed by 0.29 eV, or 23% of the changes' mean size. That met our own marks. It had no case like this one, with such a species on this sort of substrate, so these values' errors may be larger. On the molecules by which we chose the PAW files, r²SCAN's shifts differed on average from those of all-electron PySCF, whose whole core relaxes, by 0.25 eV for P (7%; 6 molecules; 0.10 eV in the final-state part alone) and 0.09 eV for Cl (3%; 7 molecules; 0.03 eV in the final-state part alone). No all-electron calculation has tested the frozen core of Rh. In tests on Al, Cu or Ru, a line moved by 0.02 eV on average and 0.07 at most with the holes twice as far apart, at the same coverage (6 holes, in PBEsol); by 0.01 eV on average and 0.02 at most with a finer k-mesh (6 holes, in PBEsol); by 0.04 eV on average and 0.14 at most with a cutoff of 600 eV and exact projectors (6 holes, in r²SCAN). At the top of a tall species the holes' distance moved one by 0.11 eV. No thicker slab of a metal was tested. No shift of a surface species from a free molecule was checked against measurements, and such a one also has the error of the face's vacuum level. The lines are for this coverage, and include the field of the species in the other cells. In three PBEsol tests outside metals, a quarter of the coverage moved a line by 0.14 to 0.37 eV, or 14 to 27% of the species' change to the vacuum level. A line also depends on its structure: bonds 0.02 Å shorter moved one molecule's Hf 4f by 0.22 eV.", "substrate": {"about": "Its own lines are of a hole in a supercell of 64 atoms of the bulk crystal, at the slab's calculated lattice. The scales' crystals have lattices of their own, so even a pure metal's line can differ a little from the one that sets its scale.", "binding_energy_eV": {"Rh 3d5/2": {"r²SCAN": 307.22, "RPBE": 307.22, "PBEsol": 307.22}}, "clean_face's_work_function_eV": {"r²SCAN": 5.14, "RPBE": 4.97, "PBEsol": 5.29}, "work_function_with_the_species_in_r²SCAN_eV": 5.16}, "lines": [{"line": "P 2p3/2", "atom": "P1", "which_is": "P, bonded to 3 Rh of the surface", "atoms_like_it_with_itself": 1, "bond_lengths_ang": {"surface Rh": [2.21, 2.21, 2.29]}, "height_over_the_clean_face's_outermost_heavy_atom_ang": 1.7, "binding_energy_eV": {"r²SCAN": 128.5, "RPBE": 128.59, "PBEsol": 128.72}, "shifts": [{"from": "free PCl3's P bonded to 3 Cl", "eV": {"r²SCAN": -6.22, "RPBE": -6.07, "PBEsol": -5.72}, "initial-state_part_in_r²SCAN_eV": -2.36, "final-state_part_in_r²SCAN_eV": -3.86}], "in_r²SCAN": {"bader_charge_without_and_with_the_hole_e": [0.23, -0.21], "species'_gain_of_bader_electrons_with_the_hole": 1.44, "correction_for_the_hole's_images_already_included_eV": 0.0}}, {"line": "Cl 2p3/2", "atom": "Cl2", "which_is": "Cl, bonded to 3 Rh of the surface", "atoms_like_it_with_itself": 3, "bond_lengths_ang": {"surface Rh": [2.4, 2.4, 2.48]}, "height_over_the_clean_face's_outermost_heavy_atom_ang": 1.9, "binding_energy_eV": {"r²SCAN": 198.49, "RPBE": 198.58, "PBEsol": 198.65}, "shifts": [{"from": "free PCl3's Cl bonded to P", "eV": {"r²SCAN": -2.77, "RPBE": -2.75, "PBEsol": -2.44}, "initial-state_part_in_r²SCAN_eV": 0.52, "final-state_part_in_r²SCAN_eV": -3.29}], "in_r²SCAN": {"bader_charge_without_and_with_the_hole_e": [-0.39, 0.0], "species'_gain_of_bader_electrons_with_the_hole": 0.71, "correction_for_the_hole's_images_already_included_eV": 0.0}}, {"line": "Rh 3d5/2", "atom": "Rh3", "which_is": "surface Rh bonded to 9 Rh, and to P and Cl of the species", "atoms_like_it_with_itself": 1, "bond_lengths_ang": {"Rh": "2.71 to 2.79", "species P": [2.29], "species Cl": [2.48]}, "height_over_the_clean_face's_outermost_heavy_atom_ang": 0.2, "binding_energy_eV": {"r²SCAN": 306.98, "RPBE": 306.98, "PBEsol": 306.97}, "shifts": [{"from": "the substrate's own line", "eV": {"r²SCAN": -0.24, "RPBE": -0.24, "PBEsol": -0.25}, "initial-state_part_in_r²SCAN_eV": -0.36, "final-state_part_in_r²SCAN_eV": 0.12}], "in_r²SCAN": {"bader_charge_without_and_with_the_hole_e": [0.03, -0.08], "correction_for_the_hole's_images_already_included_eV": 0.0}}, {"line": "Rh 3d5/2", "atom": "Rh4", "which_is": "surface Rh bonded to 9 Rh, and to Cl of the species", "atoms_like_it_with_itself": 8, "bond_lengths_ang": {"Rh": "2.61 to 2.76", "species Cl": [2.4]}, "height_over_the_clean_face's_outermost_heavy_atom_ang": 0.0, "binding_energy_eV": {"r²SCAN": 306.88, "RPBE": 306.88, "PBEsol": 306.89}, "shifts": [{"from": "the substrate's own line", "eV": {"r²SCAN": -0.34, "RPBE": -0.34, "PBEsol": -0.33}, "initial-state_part_in_r²SCAN_eV": -0.4, "final-state_part_in_r²SCAN_eV": 0.06}], "in_r²SCAN": {"bader_charge_without_and_with_the_hole_e": [0.08, -0.05], "range_of_the_like_atoms'_initial-state_shifts_from_this_one_eV": [-0.1, 0.05], "correction_for_the_hole's_images_already_included_eV": 0.0}}, {"line": "Rh 3d5/2", "atom": "Rh5", "which_is": "surface Rh bonded to 9 Rh, and to P of the species", "atoms_like_it_with_itself": 2, "bond_lengths_ang": {"Rh": "2.63 to 2.78", "species P": [2.21]}, "height_over_the_clean_face's_outermost_heavy_atom_ang": 0.0, "binding_energy_eV": {"r²SCAN": 307.06, "RPBE": 307.04, "PBEsol": 307.02}, "shifts": [{"from": "the substrate's own line", "eV": {"r²SCAN": -0.16, "RPBE": -0.18, "PBEsol": -0.2}, "initial-state_part_in_r²SCAN_eV": -0.35, "final-state_part_in_r²SCAN_eV": 0.19}], "in_r²SCAN": {"bader_charge_without_and_with_the_hole_e": [-0.1, -0.21], "range_of_the_like_atoms'_initial-state_shifts_from_this_one_eV": [0.0, 0.06], "correction_for_the_hole's_images_already_included_eV": 0.0}}], "agreement_of_the_functionals": {"shifts_whose_sign_they_agree_on": 5, "shifts_whose_sign_they_disagree_on": 0, "their_mean_span": "0.18 eV, or 9% of the shifts' mean size"}, "clean_face's_top_atoms'_binding_energies_in_r²SCAN_eV": ["Rh bonded to 9 Rh, 0.0 Å deep: 306.79", "Rh bonded to 12 Rh, 2.2 Å deep: 307.41"], "structure": {"about": "In Å, with z along the outward normal. The atoms with lines are numbered, and the rest of the species and the slab's nearest atoms follow.", "cell_ang": [[10.714, 0.0, 0.0], [-5.357, 9.279, 0.0], [0.0, 0.0, 19.0]], "atoms": ["P1 0.00 0.00 0.00", "Cl2 -3.05 -1.76 0.24", "Rh3 -1.51 -0.87 -1.49", "Rh4 -2.90 -3.25 -1.65", "Rh5 1.20 -0.90 -1.62", "Cl -0.19 -4.78 0.25", "Cl -6.87 -2.44 0.25", "Rh -0.18 1.51 -1.60", "Rh -4.22 -0.86 -1.65", "Rh -5.56 -3.24 -1.64", "Rh -1.53 -5.54 -1.62", "Rh 1.17 -5.54 -1.62", "Rh -0.17 -3.24 -1.64", "Rh -8.21 -3.21 -1.64", "Rh -6.88 -0.87 -1.63", "Rh -2.85 -4.75 -3.78", "Rh -4.20 -5.54 -1.67", "Rh 2.50 -0.12 -3.81", "Rh -4.20 -2.45 -3.82", "Rh 1.14 -2.45 -3.80", "Rh -1.51 -2.43 -3.79", "Rh 2.51 1.45 -1.67", "Rh -0.20 -0.14 -3.80", "Rh -2.88 1.47 -1.68", "Rh -2.86 -0.12 -3.82"]}, "run_times": ["the ground state of a slab in VASP, in PBEsol and then RPBE and then r²SCAN (68 atoms): 1,343 s on 16 vCPUs (Intel Xeon).", "a core hole of a slab in VASP, in PBEsol and then RPBE and then r²SCAN, 5 runs (68 atoms): 1,734 to 2,722 s each on 16 vCPUs (AMD EPYC, Intel Xeon)."]}